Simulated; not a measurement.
{"formula": "ScTi3", "space_group": "P6_3/mmc", "property": "magnetic ground state among collinear orders", "method": {"name": "r²SCAN", "program": "our DFT code", "known_error": "On metals with no moment on V to Ni or in an f shell in our tests, it told rightly whether a magnet has a net moment or is an antiferromagnet in 4 of 7, gave moments to 7 of 18 that have no magnetic order, and made weak magnets' moments several times too large. Its competing phases and elements may have used any of our builds. Put on one zero, their energies agreed within 0.13 meV per atom in nine of ten, but about one magnetic run in fifty ended in another state."}, "notes": ["The moments are spins alone, and a site's is that within a sphere whose radius is about 0.4 of its atom's shortest bond.", "The polarisation is averaged over about 0.1 eV."], "caution": "Some of these results are doubtful; see the notes after them.", "values": {"magnetic_order": "ferrimagnetic", "kind_of_order_is_decided_in_this_method": false, "net_moment_μB_per_formula_unit": 0.0, "site_moments_μB": {"Ti": [0.12, -0.24]}, "spin_polarisation_at_fermi_level_percent": 1, "list_of_orders": [{"order": "parallel spins on Ti with the smaller Ti opposed", "energy_meV_per_magnetic_atom": 0.0}, {"order": "spins opposed in all of the Ti–Ti pairs at 2.90 Å and all at 2.93 Å", "energy_meV_per_magnetic_atom": 0.0}, {"order": "no moments", "energy_meV_per_magnetic_atom": 0.3}]}, "structure": {"cell": {"a": 6.077, "c": 4.713}, "sites": [["Sc", "2c", "1/3", "2/3", 0.25], ["Ti", "6h", 0.8391, 0.6782, 0.25]], "relaxed_in": "r²SCAN", "starting_structure": "a calculated one from the Open Quantum Materials Database"}, "ground_state": {"method": "r²SCAN", "program": "our DFT code", "energy_above_hull_meV_per_atom": 75}, "repeats": [{"of": "relaxation and ground state", "report": ["VASP relaxed ScTi₃ again in r²SCAN, from our DFT code's structure but with its own starting spins, with VASP's own PAW files and energies of the elements. Our DFT code's values are in brackets.", "It has space group P6_3/mmc, with a = 6.080 Å (6.077 Å), c = 4.724 Å (4.713 Å).", "Formation energy: 0.074 eV per atom (0.075).", "Volume: 18.90 Å³ per atom (18.84).", "Gap: 0.00 eV (0.00).", "Net moment: 0.03 μB per formula unit (0.00).", "Largest site moment: 0.38 μB (0.24).", "Magnetism: undecided, since the lowest states are too close to rank with confidence. The results here are for one of them, which is ferrimagnetic, with a net moment of 0.03 μB per formula unit (μ₀M = 0.004 T). Spins are opposed in 2/3 of the Ti–Ti pairs at 2.91 Å and in 2/3 at 2.93 Å. The moments within atomic spheres, whose radii are about 0.4 of each atom's shortest bond and so grow with it, are Ti 0.20 and −0.38 μB. DFT often gives a metal weak moments that the real one lacks, so these may not be real.", "This is the lowest state found from nine collinear starts. On the structure relaxed from parallel spins, rougher runs with fewer k-points give the states these energies in meV per Ti, by the share of Ti–Ti pairs that are opposed: no moments, 0; all at 4.28 Å (0.3 μB on only 1/3 of the Ti), +0.3; 1/3 at 2.90 Å and all at 4.28 Å, +0.3. The order that ends lowest has 2/3 at 2.90 Å and none at 4.28 Å opposed. With each relaxed and with the full k-points, this state lies 0.6 meV per Ti below the state without moments."], "run_times": {"this_calculation": ["VASP, r²SCAN single point, 11 runs (8 atoms): from 2.5 min (36 k-points, spin-polarised, light settings) to 20 min (288 k-points, spin-polarised, light settings) on 4 vCPUs, summing to 86 min.", "VASP, r²SCAN single point, 5 runs (spin-polarised): from 7.6 min (8 atoms, 300 k-points) to 69 min (8 atoms, 441 k-points) on 16 vCPUs, summing to 1.9 h.", "The learned potential PET-OMat, finite-difference Hessian to precondition DFT's relaxation, 3 runs (8 atoms): 9 to 14 s each on 4 vCPUs (AMD EPYC), summing to 34 s.", "VASP, r²SCAN relaxation (8 atoms, 175 k-points, 3 steps): 8.4 min on 4 vCPUs (AMD EPYC).", "VASP, r²SCAN relaxation, 2 runs (8 atoms, spin-polarised): 13 min (175 k-points, 4 steps) and 27 min (441 k-points, 5 steps) on 16 vCPUs (AMD EPYC).", "VASP, r²SCAN single point with band energies (8 atoms, 441 k-points, bands at 147 k-points, spin-polarised): 15 min on 16 vCPUs (AMD EPYC).", "Together these used 51 vCPU-hours."]}}], "notes_on_the_results": {"notes": ["By their coarse meshes of k-points, the list's energies can be several meV off.", "The magnetic order is undecided, since the lowest states are too close to rank with confidence. The values are for one of them. Spins are opposed in 2/3 of the Ti–Ti pairs at 2.90 Å and in 2/3 at 2.93 Å. DFT often gives a metal weak moments that the real one lacks, so this one's may not be real.", "This is the lowest state found from 12 collinear starts. The list's distances and energies, per Ti, are from rougher runs with fewer k-points, on the structure relaxed from parallel spins. With the full k-points, and relaxed only where that promised a gain, the best other state lies within 0.1 meV per Ti of it."]}}